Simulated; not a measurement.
{"formula": "Zn2VN3", "space_group": "Cmc2_1", "property": "lattice thermal conductivity", "of": {"temperature_K": 600}, "method": {"name": "the phonons' Boltzmann equation with three-phonon, four-phonon and isotope scattering, and wave-like tunnelling between branches, on forces from r²SCAN", "program": "The DFT code, phono3py 4.13 and FourPhonon 1.3, with our own scripts for the force constants", "known_error": "In our test of r²SCAN near 300 K on 44 crystals that are bonded in three dimensions, it lay typically 13% above single crystals' measured values and 50% above polycrystals', and one in ten was off by a factor of 2."}, "notes": ["The conductivity is a mean over directions, for the perfect lattice as it is at 0 K, whether or not that survives to this temperature.", "The force constants were fitted to the forces in 118 randomly displaced supercells, with Born charges found by perturbation theory with r²SCAN.", "The strongest bonds set the cubic forces' share, which says little of a loosely held atom.", "The carriers' medians are weighted by the heat that each mode carries, and that of the free path needn't be the product of the other two. These medians follow whichever modes still carry the heat, so more scattering can raise them.", "Branches are counted from the lowest at each wavevector.", "The phonons' mesh has 810 wavevectors, and a listed mode's share of the heat is that of all its equivalent wavevectors together. The modes nearest Γ also stand for the longer waves that the mesh misses, so their shares, and those of the lowest frequencies, depend on the mesh.", "Tunnelling between branches is in the conductivity, and is left out of the shares of the heat and of the medians.", "The crystal is taken as perfectly ordered, and any mixing of its elements on one kind of site, as in a solid solution, would usually lower the conductivity, and greatly if their masses differ widely.", "Wavevectors q are in the reciprocal axes of the conventional cell.", "The remaining notes are on the crystal's structure and ground state.", "The gap in r²SCAN is typically 20 to 30% too narrow, by our tests."], "values": {"conductivity_W_per_m_K": 12, "conductivity_by_axis_W_per_m_K": {"a": 12, "b": 12, "c": 13}, "isotopically_pure_conductivity_W_per_m_K": 12, "conductivity_in_100_nm_grains_W_per_m_K": 6.0, "conductivity_by_axis_within_one_100_nm_grain_W_per_m_K": {"a": 5.7, "b": 5.8, "c": 6.7}, "frequency_below_which_heat_is_carried_in_100_nm_grains_cm-1": {"50%": 81, "90%": 236}, "percent_of_heat_by_the_lowest_three_branches_in_100_nm_grains": 78, "lattice_thermal_diffusivity_mm2_per_s": 3.6, "isochoric_heat_capacity_MJ_per_m3_K": 3.3, "heat_carriers": {"median_free_path_nm": 120, "median_speed_km_per_s": 3.3, "median_lifetime_ps": 26, "percent_of_heat_capacity_that_carries_half_the_heat": 0.44}, "frequency_below_which_heat_is_carried_cm-1": {"50%": 64, "90%": 121}, "percent_of_heat_by_frequency_cm-1": {"0 to 25": 12, "25 to 50": 25, "50 to 75": 29, "75 to 100": 17, "100 to 125": 8, "125 to 150": 2, "150 to 175": 1, "175 to 200": 1, "200 to 225": 0, "225 to 250": 0, "over 250": 5}, "percent_of_heat_by_branch": {"1": 32, "2": 33, "3": 23, "4": 1, "5": 1, "6": 1, "7 to 36": 8}, "modes_that_carry_the_most_heat": [{"branch": 3, "at": "q = (0, 1/9, 0)", "equivalent_wavevectors": 2, "frequency_cm-1": 47, "speed_km_per_s": 6.8, "lifetime_ps": 60, "percent_of_heat": 3.1}, {"branch": 3, "at": "q = (1/5, 1/9, 1/9)", "equivalent_wavevectors": 8, "frequency_cm-1": 80, "speed_km_per_s": 6.3, "lifetime_ps": 19, "percent_of_heat": 2.7}, {"branch": 3, "at": "q = (1/5, 0, 0)", "equivalent_wavevectors": 2, "frequency_cm-1": 49, "speed_km_per_s": 6.8, "lifetime_ps": 48, "percent_of_heat": 2.7}, {"branch": 3, "at": "q = (1/5, 1/9, 0)", "equivalent_wavevectors": 4, "frequency_cm-1": 66, "speed_km_per_s": 6.5, "lifetime_ps": 29, "percent_of_heat": 2.5}, {"branch": 2, "at": "q = (1/5, 1/9, 0)", "equivalent_wavevectors": 4, "frequency_cm-1": 36, "speed_km_per_s": 3.6, "lifetime_ps": 95, "percent_of_heat": 2.4}, {"branch": 2, "at": "q = (0, 0, 1/9)", "equivalent_wavevectors": 2, "frequency_cm-1": 23, "speed_km_per_s": 3.2, "lifetime_ps": 190, "percent_of_heat": 2.4}, {"branch": 2, "at": "q = (1/5, 1/9, 1/9)", "equivalent_wavevectors": 8, "frequency_cm-1": 43, "speed_km_per_s": 3.5, "lifetime_ps": 51, "percent_of_heat": 2.2}, {"branch": 3, "at": "q = (0, 0, 1/9)", "equivalent_wavevectors": 2, "frequency_cm-1": 52, "speed_km_per_s": 7.1, "lifetime_ps": 35, "percent_of_heat": 2.2}], "heat_capacity_weighted_anharmonic_linewidth_percent_of_frequency": 2.9, "cubic_forces_at_classical_thermal_displacements_percent_of_harmonic": 23, "four_phonon_percent_of_heat_carrying_phonons_scattering": 13, "tunnelling_percent_of_conductivity": 3}, "structure": {"cell": {"a": 9.475, "b": 5.555, "c": 5.225}, "sites": [["Zn", "8b", 0.1665, 0.1642, 0], ["V", "4a", 0, 0.337, 0.4885], ["N", "4a", 0, 0.3548, 0.8453], ["N", "8b", 0.1524, 0.1803, 0.3869]], "relaxed_in": "r²SCAN", "starting_structure": "a calculated one from the Materials Project"}, "ground_state": {"method": "r²SCAN", "program": "dft", "energy_above_hull_meV_per_atom": 0, "magnetic_order": "none"}, "notes_on_the_results": {"notes": ["The conductivity would be 15% higher without four-phonon scattering, and unchanged in the relaxation-time approximation.", "Our own correction for the longest sound waves, which phono3py's mesh samples poorly, gives 16% of the conductivity.", "The grains' walls are taken to scatter every phonon. The conductivity in grains includes 0.32 W/(m K) of tunnelling, which was calculated again with the walls' scattering added to the modes' widths. The values by axis within one grain include tunnelling.", "By the fitted force constants, the lowest optical mode at Γ is 113 cm⁻¹, moving the atoms mostly along a, with 84% of its kinetic energy on Zn; and the lowest mode of the waves that double the cell, at q = (0, 0, 1/2), is 87 cm⁻¹, moving the atoms mostly along a, with 75% of its kinetic energy on Zn, 14% on N and 11% on V. A mode can be low because its atoms are heavy, so these shares needn't show which atom is held most loosely.", "A separate calculation of its harmonic spectrum, by frozen waves, found no imaginary mode at its own wavevectors."]}, "run_times": {"this_property": ["Drawing of randomly displaced supercells: 2 s on 4 vCPUs (AMD EPYC).", "r²SCAN single point, 30 runs: from 7 s (48 atoms, 12 k-points) to 21 s (60 atoms, 30 k-points) on 16 vCPUs, summing to 6.9 min.", "r²SCAN single point, 92 runs: from 11 s (36 atoms, 9 k-points) to 2.4 min (60 atoms, 12 k-points) on 4 vCPUs, summing to 52 min.", "r²SCAN DFPT permittivity and Born charges with their ground state (12 atoms, 5×5×5 k-mesh, further k-points of its own for the field's response): 53 s on 4 vCPUs (Intel Xeon Platinum 8259CL).", "phono3py and FourPhonon, phonon Boltzmann transport with three-phonon scattering and randomly sampled four-phonon processes, after a fit of force constants to given forces (12 atoms, 810 three-phonon q-points): 3.2 min on 16 vCPUs (AMD EPYC).", "Together these used 6.2 vCPU-hours."]}}